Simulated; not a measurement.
{"property": "capture of carriers at a defect's level", "host": "diamond", "formula": "C", "space_group": "Fd-3m", "defect": "Be on a site of C next to Sn on a site of C", "symbol": "Be_C–Sn_C", "level": "(+1/0)", "series": ["Capture at the levels of Be_C–Sn_C in diamond", "Capture at the (+1/0) level of Be_C in diamond, alone and with a neighbouring defect", "Capture at the (+1/0) level of Sn_C in diamond, alone and with a neighbouring defect"], "method": "Every value is calculated by DFT, and not measured, in our plane-wave PAW DFT code. Each is under its method's name: the screened hybrid HSE06; DD-r²SCAN, which is r²SCAN with a share of 1/ε∞ = 0.173 of unscreened exact exchange; the middle-range hybrid HISS; or plain r²SCAN, whose gap is too narrow. The cell has 216 sites, on r²SCAN's lattice, with a shifted 2×2×2 k-mesh and smooth cutoffs centred on 390 eV (HSE06, DD-r²SCAN, HISS and r²SCAN). Each charge's start came from a search of many sites, shapes and spins in r²SCAN and HSE06, on an earlier build. HSE06 relaxed those starts. To find two states that a downhill path joins, one charge's structure is then given the other charge and relaxed. Each method relaxed both states at those spins, and followed each along the line through the minima, with closed shells kept unpolarised. Lower electronic states were searched for at both minima's structures, and not at the other points. The points take a looser SCF tolerance than the default, which moved a test's energy by under 0.2 meV. Where the carrier leaves its orbital on the defect, the difference of the two curves is extended as a straight line. Levels have Kumagai and Oba's correction (Phys. Rev. B 89, 195205), and count from that method's own band edges. Cross-sections follow Alkauskas, Yan and Van de Walle (Phys. Rev. B 90, 075202), on each method's anharmonic curves. All take HSE06's electron–phonon coupling with the bands within 26 meV of the edge, uncorrected for the cell's charge, and a point charge's Sommerfeld factor at HSE06's harmonic mean mass. That analysis is by our own code. There is no spin–orbit coupling, dispersion term, vibrational entropy or narrowing of the gap by vibrations.", "lab_check": {"result": "This kind missed most of the marks that were set before it was compared with measurements. Only its levels passed. The figures are HSE06's, mostly for Si, Ge and GaN, and no gate oxide or silicon nitride was checked.", "levels": "Passed in HSE06 and DD-r²SCAN, and missed in the other two. 55 of 57 were found, and missed by 0.13 eV on average (10% of the gap), and by up to 0.67. DD-r²SCAN's missed by 0.13, HISS's by 0.18 and r²SCAN's by 0.28. Differences within a host missed by 0.14 eV, which is 90% of their mean size, though those over 0.2 eV had the right sign in 93% of pairs. The only three in oxides (Ga₂O₃ and ZnO) were all about 0.4 eV too shallow (34 to 71% of their depth). HSE06's gaps of GaN and AlN are 8% too narrow, and the other hybrids' 5 to 16% too wide. Oxides' gaps may be further off.", "relaxation_energies": "Missed. 20 were too large by 0.17 eV on average (53% of the measured mean), as an offset and not a factor, and the other hybrids' were larger still. In GaN about 0.07 eV of that comes from how the measured ones are defined. Changes within a host were good to 28%, and those over 0.1 eV had the right sign in 96% of pairs. Ten phonon energies were 37% too low, largely as they leave out the ions beyond the cell.", "light": "Missed. All 16 energies were too low, by 0.45 eV on average (17%; DD-r²SCAN's missed by 12% and HISS's by 11%) and by up to 1.3 in ZnO, though changes over 0.2 eV within a host all had the right sign. Ten widths in GaN were within 11% on average, but their order was unreliable.", "cross_sections": "Missed badly. 30 of 44 got a value. The 16 that release under three times their relaxation energy were off by a median factor of 10, and by up to 10⁵. The other 14 were off by a median factor of about 6,000, and by up to 10¹⁰ or more, nearly all too low, as were all 7 at attractive centres.", "barriers": "Missed. The cross-sections' own had a value for only 11, which missed by 0.02 eV on average, or as much as their size. Of the 16 classical barriers on the curves, 8 were under 0.1 eV, and the rest were 0.12 to 2.3 eV. So a high barrier or a small cross-section here doesn't show that the real capture is slow."}, "known_error": "A random sample, of 69 levels of 25 defects, was repeated in HSE06 in a cell about twice as large, at one k-point. In gaps over 2 eV the levels moved by 0.3% of the gap on average, the relaxation energies by 1.5% of their mean and the barriers by 5% of theirs. In narrower gaps those were 1.3%, 7% and 27%, the last mostly in a few cases. Cross-sections typically moved under twofold, but at worst by over 10⁵ (in Ge). By the later, fuller set of those repeats, about one in nine distances between the minima, and one in seven Huang–Rhys factors, moved by 10% or more. Searching 26 crossings in all coordinates changed their barriers by about 20% of their mean, and lowered 5 by over 0.1 eV. In a small cell, VASP's HSE06 repeated 172 sums of the two relaxation energies to 0.3% of their mean in the wider gaps, and to 0.5% in the narrower. In one more it ended in another electronic state, and was 55% higher. A barrier that rests on an extended curve is rough. Searching 61 defects again, with three times the random moves, found a lower state at 7 of their 183 stable charges (4%).", "definitions": "Q is the mass-weighted distance along the straight line from the higher charge's minimum (x = 0) to the lower's (x = 1). A charge's relaxation energy is its energy at the other's structure above its own minimum. Its phonon energy is from the cell's curvature along Q about that minimum, and its Huang–Rhys factor counts the phonons in its relaxation. A barrier on the curves is the least classical energy at which the two states meet, with the carrier at its band's edge. Tunnelling or a crossing off the line can make a real activation energy far lower, and a repulsive centre's field adds to it. Marcus's is (released − λ)²/4λ, for the mean relaxation energy λ, where the two are within twofold. A capture is inverted if it releases more than the final charge's relaxation energy. Light's energies are vertical ones, between the level and that band's edge. They're given where they lie in the gap and both charges keep the carrier on the defect, and don't show that it glows. A width is at half height, for a Gaussian. It takes one vibration along the line for all those in the cell, and so is narrower than they would give wherever soft and stiff ones both take part. A cross-section is for direct capture by many phonons alone, into one final structure, and is the coefficient over √(3kT/m), with the density-of-states mass. It leaves out capture through excited or hydrogen-like states, other vibrations, Auger capture and light, so a real one can be far larger. The carrier is taken to be in its band, though many oxides trap holes by themselves. A host's atom between the sites, with an empty site beside it, has sometimes just swung aside by about 1 Å, with its bonds whole. A small v is a vacancy.", "notes_with_values_in_HSE06_unless_they_name_another_method": ["Some of these results are doubtful; see the notes after them."], "band_gap_eV": {"HSE06": 5.29, "DD-r²SCAN": 5.59, "HISS": 6.02, "r²SCAN": 4.36}, "level_above_valence_band_eV": {"HSE06": 0.45, "DD-r²SCAN": 0.58, "HISS": 0.58, "r²SCAN": 0.21}, "distance_between_the_minima_u½Å": {"HSE06": 0.89, "DD-r²SCAN": 0.89, "HISS": 1.01, "r²SCAN": 0.69}, "longest_move_of_an_atom_Å": {"HSE06": 0.08, "DD-r²SCAN": 0.08, "HISS": 0.09, "r²SCAN": 0.07}, "states": [{"charge": 1, "net_spin_μB": 1, "structure_in_HSE06": "One Be lies between the sites, with 9 C at 1.68 to 2.15 Å and 1 Sn at 2.08 Å. One Sn lies 0.48 Å from a 4-fold site of C, with 6 C at 1.98 to 2.26 Å and 1 Be at 2.08 Å. A 4-fold site of C is empty, 1.02 Å from the Be and 1.06 Å from the Sn. Those two atoms are 2.08 Å apart.", "relaxation_is_a_rough_one_from_an_extended_curve_in": "r²SCAN", "relaxation_energy_eV": {"HSE06": 0.16, "DD-r²SCAN": 0.17, "HISS": 0.21, "r²SCAN": 0.08}, "phonon_energy_meV": {"HSE06": 41, "DD-r²SCAN": 42, "HISS": 41, "r²SCAN": 38}, "Huang_Rhys_factor": {"HSE06": 3.9, "DD-r²SCAN": 4.0, "HISS": 5.1, "r²SCAN": 2.2}}, {"charge": 0, "net_spin_μB": 0, "structure_in_HSE06": "One Be lies 0.93 Å from a 4-fold site of C, with 6 C at 1.66 to 1.89 Å and 1 Sn at 2.07 Å. One Sn lies 0.41 Å from a 4-fold site of C, with 6 C at 1.96 to 2.30 Å and 1 Be at 2.07 Å. Those two atoms are 2.07 Å apart.", "relaxation_energy_eV": {"HSE06": 0.18, "DD-r²SCAN": 0.19, "HISS": 0.24, "r²SCAN": 0.1}, "phonon_energy_meV": {"HSE06": 45, "DD-r²SCAN": 45, "HISS": 45, "r²SCAN": 41}, "Huang_Rhys_factor": {"HSE06": 4.1, "DD-r²SCAN": 4.2, "HISS": 5.4, "r²SCAN": 2.3}}], "electron_capture": {"reaction": "Be_C–Sn_C(+1) + e⁻ → Be_C–Sn_C(0)", "centre": "attractive", "energy_released_eV": {"HSE06": 4.84, "DD-r²SCAN": 5.0, "HISS": 5.43, "r²SCAN": 4.15}, "barrier_on_the_curves_eV": {"HSE06": "over 2.5", "DD-r²SCAN": "over 2.5", "HISS": "over 2.5", "r²SCAN": "over 2.5"}, "Marcus's_barrier_eV": {"HSE06": "over 2.5", "DD-r²SCAN": "over 2.5", "HISS": "over 2.5", "r²SCAN": "over 2.5"}, "emitted_light_eV": {"HSE06": 4.66, "DD-r²SCAN": 4.81, "HISS": 5.19, "r²SCAN": 4.06}, "its_width_at_0_K_eV": {"HSE06": 0.22, "DD-r²SCAN": 0.22, "HISS": 0.25, "r²SCAN": 0.15}, "absorbed_light_that_frees_the_carrier_eV": {"HSE06": 5.01, "DD-r²SCAN": 5.17, "HISS": 5.64}, "doubts_on_the_cross_section": "In HSE06 the capture releases over three times its relaxation energy, where one vibration gives far too little, and other routes usually take over. An attractive centre often captures much faster through its hydrogen-like states.", "direct_multiphonon_cross_section_at_300_K_cm²": {"HSE06": "under 1e-24", "DD-r²SCAN": "under 1e-24", "HISS": "under 1e-24", "r²SCAN": "under 1e-24"}, "in_HSE06": {"coupling_eV_per_u½Å": 0.023, "coupling_taken_at": "Be_C–Sn_C(+1)", "Sommerfeld_factor_at_300_K": 17.0}}, "hole_capture": {"reaction": "Be_C–Sn_C(0) + h⁺ → Be_C–Sn_C(+1)", "centre": "neutral", "energy_released_eV": {"HSE06": 0.45, "DD-r²SCAN": 0.58, "HISS": 0.58, "r²SCAN": 0.21}, "barrier_rests_on_an_extended_curve_in": "HSE06, DD-r²SCAN, HISS and r²SCAN", "barrier_on_the_curves_eV": {"r²SCAN": 0.05}, "Marcus's_barrier_eV": {"HSE06": 0.11, "DD-r²SCAN": 0.22, "HISS": 0.14, "r²SCAN": 0.04}, "emitted_light_eV": {"HSE06": 0.29, "DD-r²SCAN": 0.41, "HISS": 0.38}, "its_width_at_0_K_eV": {"HSE06": 0.15, "DD-r²SCAN": 0.19, "HISS": 0.21}, "absorbed_light_that_frees_the_carrier_eV": {"HSE06": 0.64, "DD-r²SCAN": 0.77, "HISS": 0.83, "r²SCAN": 0.3}, "direct_multiphonon_cross_section_at_300_K_cm²": {"HSE06": 6.5e-16, "DD-r²SCAN": 1.3e-16, "HISS": 5e-16, "r²SCAN": 9.4e-15}, "its_range_among_the_hybrids_in_decades": 0.7, "in_HSE06": {"coupling_eV_per_u½Å": 0.086, "coupling_taken_at": "Be_C–Sn_C(+1)", "Sommerfeld_factor_at_300_K": 1.0, "coefficient_at_300_K_cm³_per_s": 9.7e-09, "cross_section_cm²": {"150 K": 4.6e-16, "450 K": 1.1e-15}, "its_activation_energy_near_300_K_eV": 0.03}}, "agreement_between_methods": {"the_level_lies": {"in the gap's lower half": "HSE06, DD-r²SCAN, HISS and r²SCAN"}, "the_lower_barrier_on_the_curves_is": {"the hole's": "HSE06, DD-r²SCAN, HISS and r²SCAN"}, "the_electron's_capture_is": {"inverted": "HSE06, DD-r²SCAN, HISS and r²SCAN"}, "the_hole's_capture_is": {"inverted": "HSE06, DD-r²SCAN, HISS and r²SCAN"}, "range_of_λ_among_the_hybrids_as_percent_of_its_mean": 27}, "atoms_in_HSE06": {"orbital_that_takes_the_carrier": "By Löwdin's projections at x = 0.5 and one k-point, which can make like atoms differ, it has 24% on C9 (mostly p), 11% on C3 (mostly p), 6% on C8 (mostly p) and 6% on C7 (mostly p), and 12% on the half of the atoms that is furthest from the defect.", "bonds_and_near_distances_that_change_most_Å_from_+1_to_0": ["C3–Sn1 2.236 → 2.301", "C9–Sn1 2.025 → 1.960", "C3–Be1 1.712 → 1.660", "C4–Be1 1.838 → 1.888", "C5–Be1 1.838 → 1.888", "C6–Be1 1.847 → 1.888"], "columns": "atom | place at x = 0, in Å from the defect's middle | move to x = 1, in Å | moments at x = 0 and 1, in μB", "nearest_atoms": ["Be1 | 0.59 -0.61 0.59 | -0.04 0.07 -0.04 | 0.01 0.00", "Sn1 | -0.60 0.62 -0.60 | -0.05 0.03 -0.05 | 0.08 0.00", "C1 | 0.97 -0.96 -1.01 | -0.01 0.00 0.01 | 0.02 0.00", "C2 | -1.01 -0.96 0.97 | 0.01 0.00 -0.01 | 0.02 0.00", "C3 | 0.96 1.02 0.96 | 0.00 -0.01 0.00 | 0.08 0.00", "C4 | -0.03 -1.82 1.82 | 0.01 0.00 -0.01 | 0.00 0.00", "C5 | 1.82 -1.82 -0.03 | -0.01 0.00 0.01 | 0.00 0.00", "C6 | 1.81 0.02 1.81 | 0.01 0.00 0.01 | 0.01 0.00", "C7 | -1.91 1.88 0.17 | 0.01 0.02 0.01 | 0.05 0.00", "C8 | 0.17 1.88 -1.91 | 0.01 0.02 0.01 | 0.05 0.00", "C9 | -1.91 -0.18 -1.91 | 0.01 -0.01 0.01 | 0.23 0.00", "C10 | -2.71 -0.94 -0.89 | -0.01 -0.02 -0.02 | 0.03 0.00"]}, "curves_in_HSE06": {"columns": "x | Q in u½Å | the cell's energy in eV above its own minimum, of Be_C–Sn_C(+1) | of Be_C–Sn_C(0). Brackets mark a point that the curve leaves out, as one charge's electrons are changing their state there or before it, and a dash one that wasn't obtained.", "points": ["-4.08 | -3.63 | 2.599 | 4.377", "-2.98 | -2.65 | 1.397 | 2.743", "-1.94 | -1.72 | 0.595 | 1.526", "-0.93 | -0.82 | 0.138 | 0.671", "0.00 | 0.00 | 0.000 | 0.185", "0.25 | 0.22 | 0.010 | 0.105", "0.50 | 0.44 | 0.041 | 0.047", "0.75 | 0.67 | 0.092 | 0.012", "1.00 | 0.89 | 0.161 | 0.000", "1.86 | 1.66 | (0.388) | 0.143", "2.76 | 2.46 | – | 0.606", "3.67 | 3.26 | – | 1.404", "4.61 | 4.10 | – | 2.601"]}, "host_crystal": {"primitive_cell_Å": ["0.0000 1.7799 -1.7799", "-1.7799 -1.7799 0.0000", "0.0000 1.7799 1.7799"], "supercell_matrix": [[-3, 0, 3], [-3, 0, -3], [-3, -6, -3]], "nearest_image_Å": 10.7, "means_over_directions_in_r²SCAN": {"optical_permittivity": 5.78, "static_permittivity": 5.78}, "masses_of_one_band_and_valley_in_HSE06": {"electron": {"density_of_states": 0.48, "harmonic_mean": 0.37}, "hole": {"density_of_states": 0.61, "harmonic_mean": 0.33}}}, "notes_on_the_results": {"notes_with_values_in_HSE06_unless_they_name_another_method": ["In Be_C–Sn_C(+1), Be has left its site."]}, "run_times": ["HSE06 relaxation and search for lower electronic states in our DFT code, 3 runs (216 atoms): 22 to 24 s each on one H100.", "HSE06 in our DFT code: both charges' relaxations, the points of both curves, and the searches for lower electronic states (216 atoms): 266 s on one H100.", "HSE06 relaxation of the perfect supercell, and band edges in the primitive cell, in our DFT code (216 atoms): 9 s on one H200.", "HSE06 electron–phonon couplings with the band edges in our DFT code (216 atoms): 87 s on one H100.", "DD-r²SCAN in our DFT code: both charges' relaxations, the points of both curves, and the searches for lower electronic states (216 atoms): 228 s on one H100.", "DD-r²SCAN relaxation of the perfect supercell, and band edges in the primitive cell, in our DFT code (216 atoms): 15 s on one H200.", "HISS in our DFT code: both charges' relaxations, the points of both curves, and the searches for lower electronic states (216 atoms): 301 s on one H100.", "HISS relaxation of the perfect supercell, and band edges in the primitive cell, in our DFT code (216 atoms): 27 s on one H200.", "r²SCAN in our DFT code: both charges' relaxations, the points of both curves, and the searches for lower electronic states (216 atoms): 955 s on 32 vCPUs (AMD EPYC 9755).", "r²SCAN relaxation of the perfect supercell, and band edges in the primitive cell, in our DFT code (216 atoms): 27 s on 32 vCPUs (Intel Xeon)."]}